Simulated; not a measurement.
{"formula": "Na8As2Po", "space_group": "Immm", "property": "relaxed structure and formation energy", "method": {"name": "r²SCAN+rVV10", "program": "our DFT code", "known_error": "On compounds with a large volume per atom in our tests, it missed measured formation enthalpies by 0.06 eV per atom and volumes by 1.7% on average."}, "notes": ["A learned potential took the relaxation's first steps, and DFT finished it. No distortion of lower symmetry was looked for, except any that an order of spins or orbitals brings, so the crystal may be unstable against one.", "The values with spin–orbit coupling rest on a further run, with no atom moved. All the others leave it out. In our tests on six compounds, our DFT code and VASP differed by 0.01 eV per atom on average in the coupling's effect on the formation energy.", "The hull is built from a list of measured and predicted phases of these elements, in the same method. Most of those were relaxed by a learned potential and then loosely by DFT, which in a few left the potential's cell as it was.", "Without spin–orbit coupling, which lowers free atoms of Tl, Pb, Bi and Po, the cohesive energy is too high.", "The density takes Po's mass number as 209.", "A label such as Na1 counts that element's sites, in the structure's order.", "Our list of phases has no other structure of this formula, so none was compared.", "Nearly all the compounds of Po from which the hull is built are copies of like elements' compounds, so a missing competing phase is likelier than usual.", "Polonium has no stable isotope, so this crystal is radioactive."], "caution": "Some of these results are doubtful; see the notes after them.", "structure": {"cell": {"a": 4.923, "b": 7.455, "c": 14.964}, "sites": [["Na", "4g", 0, 0.3047, 0], ["Na", "4i", 0, 0, 0.1693], ["Na", "8l", 0, 0.2215, 0.3357], ["As", "4j", 0.5, 0, 0.3192], ["Po", "2b", 0, 0.5, 0.5]], "relaxed_in": "r²SCAN+rVV10", "before_relaxation": {"source": "a guess, made by putting other elements into another crystal's structure, with its cell estimated from like compounds, by learned potentials and a fit to DFT's volumes", "space_group": "Immm", "cell": {"a": 4.948, "b": 7.44, "c": 14.974}, "sites": [["Na", "4g", 0, 0.3047, 0], ["Na", "4i", 0, 0, 0.1711], ["Na", "8l", 0, 0.2214, 0.3359], ["As", "4j", 0.5, 0, 0.3187], ["Po", "2b", 0, 0.5, 0.5]]}}, "values": {"formation_energy_eV_per_atom": -0.636, "energy_above_hull_meV_per_atom": 17, "cohesive_energy_eV_per_atom": 2.24, "band_gap_eV": 0.6, "gap_is_direct": false, "least_direct_gap_eV": 0.65, "density_g_per_cm3": 3.28, "volume_Å3_per_atom": 24.96, "magnetic_order": "none", "formation_energy_with_spin_orbit_eV_per_atom": -0.616, "band_gap_with_spin_orbit_eV": 0.6, "least_direct_gap_with_spin_orbit_eV": 0.6, "dimensions_of_bonding": 3, "is_polar": false, "nearest_neighbours_Å": {"Na–Na": 2.91, "Na–As": 2.97, "Na–Po": 3.22}, "neighbours": {"Na1": "7 Na (1 at 2.91, 2 at 3.40 and 4 at 3.48 Å), 2 As at 3.07 Å and 2 Po at 3.35 Å", "Na2": "8 Na (2 at 2.99, 4 at 3.22 and 2 at 3.40 Å), 2 As at 3.33 Å and 2 Po at 3.53 Å [2 more As at 3.73 Å]", "Na3": "3 As (2 at 2.97 and 1 at 3.11 Å), 8 Na at 2.99 to 3.58 Å and 1 Po at 3.22 Å", "As": "10 Na at 2.97 to 3.33 Å", "Po": "12 Na (4 at 3.22, 4 at 3.35 and 4 at 3.53 Å) [cuboctahedron]"}, "lowest_mixture_of_other_formulas": [{"formula": "Na3As", "space_group": "P6_3/mmc", "share_of_atoms": 0.727, "formation_energy_eV_per_atom": -0.544, "structure_is_from": "the Materials Project"}, {"formula": "Na2Po", "space_group": "Fm-3m", "share_of_atoms": 0.273, "formation_energy_eV_per_atom": -0.943, "structure_is_by_analogy": true}], "energy_above_that_mixture_meV_per_atom": 17}, "notes_on_the_results": {"notes": ["With a gap as narrow as this crystal's, r²SCAN+rVV10 can put the wrong valley lowest, as it does in Ge.", "Through its 2 As, Na1 shares an edge with 1 Na, and corners with 16 Na (Na–As–Na 70 to 166°). Through its 2 As, Na2 shares edges with 2 Na, and corners with 14 Na (Na–As–Na 60 to 132°). Through its 3 As, Na3 shares edges with 4 Na, and corners with 19 Na (Na–As–Na 60 to 170°). That count leaves out Po.", "The formation energy is relative to bcc Na, grey As and simple cubic Po.", "The relaxed crystal is itself among the listed phases, one built by analogy with a form of Na₈As₂Te.", "No moments survive from a start with parallel spins.", "The band gap is indirect, from the zone-boundary point k = (0, 0, 1) to Γ. The least direct gap lies at Γ. Here k is in the reciprocal axes of the conventional cell.", "Spin–orbit coupling changes the gap by at most a third, and on average narrows the direct gaps by under a third of the least one, so the bands are taken not to be inverted by it.", "Spin–orbit coupling narrows the gap in r²SCAN+rVV10 little, if at all. In our tests on such compounds of Pb, Bi or Po, that gap was typically 20 to 30% narrower than HSE06's, which may itself be too wide."]}, "run_times": {"relaxation_and_ground_state": ["The learned potential PET-MAD, first guess at the structure, which DFT may not use (11 atoms): 9 s on 4 vCPUs (Intel Xeon).", "Our DFT code, r²SCAN+rVV10 single point, 3 runs (11 atoms): from 20 s (135 k-points) to 40 s (45 k-points, spin-polarised) on 4 vCPUs (Intel Xeon), summing to 97 s.", "Our DFT code, r²SCAN+rVV10 relaxation (11 atoms, 64 k-points, 8 steps): 32 s on 16 vCPUs (Intel Xeon).", "Our DFT code, r²SCAN+rVV10 single point with band energies (11 atoms, 120 k-points, bands at 97 k-points): 15 s on 16 vCPUs (Intel Xeon).", "Our DFT code, r²SCAN+rVV10 single point with band energies (11 atoms, 120 k-points, bands at 8 k-points): 27 s on 4 vCPUs (Intel Xeon).", "Our DFT code, r²SCAN+rVV10+SOC single point with band energies, 2 runs (11 atoms, 48 k-points): 49 s (bands at 9 k-points) and 1.9 min (with a search for the band edges over many further k-points) on 16 vCPUs (Intel Xeon).", "Together these used 65 vCPU-minutes."]}}